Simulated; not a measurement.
{"film": "amorphous In–Ga–Zn oxide (In:Ga:Zn = 1:3:6)", "defect": "none", "method": "Plane-wave PAW DFT in VASP 6.6.1, with the potentials In_d, Ga_d_GW, Zn, O and H, at 450 eV, in a periodic amorphous cell of about 72 metal atoms, made self-consistent at the one k-point (¼, ¼, ¼). Each run begins with a rough one in PBEsol, which in a charged cell gives a BRMIX warning, as it starts from neutral atoms. Every run is a single point at a structure that r²SCAN relaxed in our DFT code, in a cell that a learned potential had quenched. The O K edge is the absorption of X-rays by one O's 1s electron, in the dipole approximation, as the mean of three polarisations. The cell is made self-consistent, without spin, with a whole 1s electron or half of one taken from that O and from the cell, in the meta-GGA r²SCAN or LAK. With that density held, the empty levels are found at four special k-points. A line's energy is its level, plus the cost in total energy of the whole hole in the same functional, plus one constant for each method, which puts crystalline ZnO's highest peak at 537.6 eV, the median of seven published spectra, which span 1.1 eV. Lines are Gaussians, 1 eV wide at half height, and there are no vibrations or excitations of a second electron. Everything is for 528 to 548 eV. The edge is where the cross-section first reaches 0.25 Mb, the mean energy is weighted by it, and a peak is a maximum that stands out by 3% of the highest. An initial-state shift is the depth of r²SCAN's 1s level with no hole, less the mean in the perfect cell. The O were drawn at random. In, Ga and Zn count as bonded to O within 2.65, 2.35 and 2.5 Å, and to H within 2.45, 2.2 and 2.25, and H to O within 1.3.", "film's_making": "The film is modelled by 8 cubic, periodic and stoichiometric cells of 154 atoms, with no surface and no hydrogen of their own. A learned potential cooled each from a melt, at 10 K/ps from 1,900 to 700 K, at no pressure. r²SCAN relaxed the cells to zero pressure, though a cube keeps a shear stress of about 1 GPa, and aged them: it put a vacancy (neutral, and +2) or a proton at each O, or a hydride beside each metal atom, relaxed, undid that and relaxed again, and kept any form that was over 0.04 eV lower with no O–O or metal–metal bond. A wider search can still find lower ones. A sputtered or ALD film isn't made so, and its structure may differ.", "known_errors": "At three sites in r²SCAN with a whole hole, a 3×3×3 mesh in place of the four k-points changed the cross-section by 1% on average, and moved the edge and peaks by at most 0.1 eV, though a faint peak can come or go. No larger cell was tried, and no second code has repeated a spectrum.", "lab_check": "Six measured peaks of crystalline β-Ga₂O₃, In₂O₃ and Mg(OH)₂ were compared with our nearest ones. On the scale that we had fixed beforehand, from the highest peaks of ZnO and MgO, r²SCAN's with a whole hole were 1.0 eV off on average, or 30% of the peaks' spacing, which misses our bar of 15%. That matched different peaks of MgO, so after seeing the spectra we set the scale here on ZnO alone. On it the miss is 0.5 eV (15%) with a whole hole in either functional, which is no fresh test. Half a hole does as well on the oxides, but gives no separate first peak in the hydroxide. The heights weren't checked, and we found no measured spectrum of a film like these or of a defect.", "series": "O K edges: perfect cells of amorphous In–Ga–Zn oxide (In:Ga:Zn = 1:3:6)", "cell": {"name": "cell 8", "atoms": "In7 Ga21 Zn42 O84", "side_Å": 12.48, "film's_density_g/cm³": 5.44}, "atoms": [{"O": "atom 152", "neighbours_(and_how_many_O_each_metal_has)": "Ga at 1.80 Å (4 O), Zn at 1.89 Å (4 O), Zn at 1.95 Å (4 O)", "initial-state_shift_in_r²SCAN_eV": -0.48, "cross-section_in_Mb_at_every_0.5_eV_from_528_eV": {"r²SCAN, whole hole": "0.00 0.00 0.00 0.00 0.00 0.01 0.03 0.08 0.17 0.30 0.49 0.67 0.81 0.95 1.04 0.93 0.81 0.72 0.75 0.90 0.91 0.78 0.63 0.55 0.51 0.52 0.57 0.53 0.42 0.38 0.42 0.43 0.43 0.41 0.38 0.41 0.43 0.40 0.37 0.35 0.34"}, "peaks_in_eV_(and_Mb)": {"r²SCAN, whole hole": "534.9 (1.04), 537.8 (0.93), 541.1 (0.57), 543.5 (0.43), 545.9 (0.43)", "r²SCAN, half a hole": "535.0 (1.01), 537.6 (1.09), 540.8 (0.70), 545.5 (0.51)", "LAK, whole hole": "534.9 (1.03), 537.7 (0.88), 541.1 (0.53), 543.5 (0.42), 546.0 (0.41)"}, "edge_eV": {"r²SCAN, whole hole": 532.32, "r²SCAN, half a hole": 532.35, "LAK, whole hole": 532.23}, "mean_energy_eV": {"r²SCAN, whole hole": 538.92, "r²SCAN, half a hole": 539.25, "LAK, whole hole": 538.85}}, {"O": "atom 109", "neighbours_(and_how_many_O_each_metal_has)": "Zn at 1.90 Å (4 O), Zn at 1.97 Å (4 O), In at 2.11 Å (6 O)", "initial-state_shift_in_r²SCAN_eV": -0.87, "cross-section_in_Mb_at_every_0.5_eV_from_528_eV": {"r²SCAN, whole hole": "0.00 0.00 0.00 0.00 0.01 0.04 0.12 0.24 0.38 0.59 0.88 1.02 0.95 0.86 0.85 0.82 0.72 0.70 0.68 0.60 0.56 0.57 0.55 0.49 0.49 0.49 0.45 0.42 0.41 0.39 0.39 0.39 0.39 0.37 0.35 0.33 0.31 0.30 0.30 0.32 0.35"}, "peaks_in_eV_(and_Mb)": {"r²SCAN, whole hole": "533.5 (1.02)", "r²SCAN, half a hole": "533.6 (1.05), 536.4 (0.95)", "LAK, whole hole": "533.4 (0.99)"}, "edge_eV": {"r²SCAN, whole hole": 531.53, "r²SCAN, half a hole": 531.49, "LAK, whole hole": 531.46}, "mean_energy_eV": {"r²SCAN, whole hole": 538.23, "r²SCAN, half a hole": 538.4, "LAK, whole hole": 538.16}}, {"O": "atom 110", "neighbours_(and_how_many_O_each_metal_has)": "Ga at 1.86 Å (4 O), Zn at 2.02 Å (4 O), Zn at 2.03 Å (4 O), Zn at 2.11 Å (4 O)", "initial-state_shift_in_r²SCAN_eV": 0.46, "cross-section_in_Mb_at_every_0.5_eV_from_528_eV": {"r²SCAN, whole hole": "0.00 0.00 0.00 0.00 0.00 0.00 0.00 0.02 0.07 0.17 0.37 0.66 0.98 1.37 1.42 1.08 1.03 1.19 1.23 1.02 0.71 0.53 0.45 0.44 0.40 0.34 0.30 0.30 0.34 0.36 0.33 0.31 0.32 0.38 0.47 0.49 0.46 0.43 0.40 0.35 0.30"}, "peaks_in_eV_(and_Mb)": {"r²SCAN, whole hole": "534.8 (1.47), 536.8 (1.24), 542.4 (0.36), 545.4 (0.49)", "r²SCAN, half a hole": "534.8 (1.26), 536.8 (1.60), 541.9 (0.45), 545.2 (0.56)", "LAK, whole hole": "534.7 (1.43), 536.7 (1.17), 545.3 (0.48)"}, "edge_eV": {"r²SCAN, whole hole": 532.73, "r²SCAN, half a hole": 532.67, "LAK, whole hole": 532.65}, "mean_energy_eV": {"r²SCAN, whole hole": 538.59, "r²SCAN, half a hole": 538.88, "LAK, whole hole": 538.53}}, {"O": "atom 104", "neighbours_(and_how_many_O_each_metal_has)": "Zn at 1.94 Å (4 O), Zn at 1.96 Å (4 O), Zn at 1.97 Å (4 O), In at 2.36 Å (6 O)", "initial-state_shift_in_r²SCAN_eV": -0.29, "cross-section_in_Mb_at_every_0.5_eV_from_528_eV": {"r²SCAN, whole hole": "0.00 0.00 0.00 0.00 0.00 0.01 0.05 0.13 0.28 0.49 0.73 0.97 1.05 0.99 1.06 1.07 0.86 0.66 0.55 0.55 0.61 0.66 0.65 0.59 0.49 0.41 0.36 0.34 0.35 0.39 0.39 0.41 0.50 0.56 0.51 0.44 0.38 0.33 0.33 0.35 0.36"}, "peaks_in_eV_(and_Mb)": {"r²SCAN, whole hole": "533.9 (1.05), 535.3 (1.09), 538.6 (0.67), 544.5 (0.56)", "r²SCAN, half a hole": "535.3 (1.28), 538.4 (0.88), 544.2 (0.65)", "LAK, whole hole": "533.8 (1.05), 535.0 (1.03), 538.4 (0.62), 544.4 (0.54)"}, "edge_eV": {"r²SCAN, whole hole": 531.91, "r²SCAN, half a hole": 531.82, "LAK, whole hole": 531.77}, "mean_energy_eV": {"r²SCAN, whole hole": 538.55, "r²SCAN, half a hole": 538.77, "LAK, whole hole": 538.44}}, {"O": "atom 120", "neighbours_(and_how_many_O_each_metal_has)": "Ga at 1.85 Å (4 O), Zn at 1.93 Å (4 O), Zn at 2.03 Å (4 O)", "initial-state_shift_in_r²SCAN_eV": -0.17, "cross-section_in_Mb_at_every_0.5_eV_from_528_eV": {"r²SCAN, whole hole": "0.00 0.00 0.00 0.00 0.00 0.01 0.03 0.10 0.24 0.47 0.78 1.02 1.06 0.96 0.84 0.78 0.79 0.84 0.82 0.76 0.71 0.65 0.64 0.64 0.59 0.54 0.46 0.40 0.36 0.34 0.30 0.28 0.28 0.30 0.31 0.32 0.36 0.42 0.46 0.44 0.39"}, "peaks_in_eV_(and_Mb)": {"r²SCAN, whole hole": "533.8 (1.06), 536.6 (0.84), 547.1 (0.46)", "r²SCAN, half a hole": "534.2 (0.98), 536.5 (1.05), 546.8 (0.51)", "LAK, whole hole": "533.7 (1.02), 536.7 (0.81), 547.0 (0.45)"}, "edge_eV": {"r²SCAN, whole hole": 532.03, "r²SCAN, half a hole": 531.95, "LAK, whole hole": 531.96}, "mean_energy_eV": {"r²SCAN, whole hole": 538.48, "r²SCAN, half a hole": 538.77, "LAK, whole hole": 538.43}}, {"O": "atom 99", "neighbours_(and_how_many_O_each_metal_has)": "Ga at 1.81 Å (4 O), Zn at 1.92 Å (4 O), Zn at 1.97 Å (4 O)", "initial-state_shift_in_r²SCAN_eV": -0.24, "cross-section_in_Mb_at_every_0.5_eV_from_528_eV": {"r²SCAN, whole hole": "0.00 0.00 0.00 0.00 0.00 0.00 0.02 0.06 0.15 0.30 0.45 0.66 0.86 0.97 0.92 0.94 1.10 1.13 1.14 1.09 0.92 0.72 0.59 0.48 0.38 0.36 0.39 0.39 0.35 0.32 0.33 0.34 0.36 0.38 0.37 0.35 0.38 0.40 0.39 0.38 0.35"}, "peaks_in_eV_(and_Mb)": {"r²SCAN, whole hole": "534.5 (0.98), 537.0 (1.14), 541.2 (0.40), 546.5 (0.40)", "r²SCAN, half a hole": "534.3 (0.78), 537.2 (1.45), 543.8 (0.46)", "LAK, whole hole": "534.5 (0.95), 536.2 (1.09), 541.3 (0.38), 546.6 (0.39)"}, "edge_eV": {"r²SCAN, whole hole": 532.35, "r²SCAN, half a hole": 532.42, "LAK, whole hole": 532.33}, "mean_energy_eV": {"r²SCAN, whole hole": 538.63, "r²SCAN, half a hole": 538.98, "LAK, whole hole": 538.61}}, {"O": "atom 86", "neighbours_(and_how_many_O_each_metal_has)": "Ga at 1.86 Å (4 O), Ga at 1.90 Å (4 O), Zn at 2.05 Å (4 O), Zn at 2.10 Å (4 O)", "initial-state_shift_in_r²SCAN_eV": 1.15, "cross-section_in_Mb_at_every_0.5_eV_from_528_eV": {"r²SCAN, whole hole": "0.00 0.00 0.00 0.00 0.00 0.00 0.00 0.00 0.01 0.05 0.12 0.25 0.51 0.89 1.25 1.39 1.33 1.26 1.28 1.34 1.36 1.08 0.74 0.58 0.53 0.49 0.44 0.36 0.32 0.30 0.27 0.25 0.25 0.25 0.25 0.26 0.29 0.32 0.32 0.30 0.28"}, "peaks_in_eV_(and_Mb)": {"r²SCAN, whole hole": "535.5 (1.39), 537.8 (1.38)", "r²SCAN, half a hole": "537.9 (1.94)", "LAK, whole hole": "535.4 (1.36), 537.7 (1.31), 546.5 (0.32)"}, "edge_eV": {"r²SCAN, whole hole": 533.49, "r²SCAN, half a hole": 533.55, "LAK, whole hole": 533.45}, "mean_energy_eV": {"r²SCAN, whole hole": 538.56, "r²SCAN, half a hole": 539.04, "LAK, whole hole": 538.52}}, {"O": "atom 105", "neighbours_(and_how_many_O_each_metal_has)": "Zn at 1.85 Å (3 O), Zn at 2.03 Å (4 O), Zn at 2.07 Å (4 O), In at 2.18 Å (5 O)", "initial-state_shift_in_r²SCAN_eV": 0.08, "cross-section_in_Mb_at_every_0.5_eV_from_528_eV": {"r²SCAN, whole hole": "0.00 0.00 0.00 0.00 0.00 0.01 0.05 0.14 0.33 0.62 0.77 0.82 0.79 0.72 0.71 0.74 0.81 0.88 0.90 0.86 0.77 0.76 0.81 0.72 0.58 0.50 0.44 0.42 0.39 0.33 0.31 0.35 0.35 0.34 0.39 0.41 0.40 0.38 0.38 0.40 0.43"}, "peaks_in_eV_(and_Mb)": {"r²SCAN, whole hole": "533.6 (0.82), 537.0 (0.90), 539.0 (0.81), 545.5 (0.41)", "r²SCAN, half a hole": "533.5 (0.80), 537.0 (1.08), 538.9 (1.04), 545.2 (0.48)", "LAK, whole hole": "533.4 (0.75), 537.0 (0.88), 538.9 (0.78), 545.5 (0.41)"}, "edge_eV": {"r²SCAN, whole hole": 531.83, "r²SCAN, half a hole": 531.65, "LAK, whole hole": 531.66}, "mean_energy_eV": {"r²SCAN, whole hole": 538.63, "r²SCAN, half a hole": 538.89, "LAK, whole hole": 538.58}}], "mean_spectrum_of_those_atoms": {"cross-section_in_Mb_at_every_0.5_eV_from_528_eV": {"r²SCAN, whole hole": "0.00 0.00 0.00 0.00 0.00 0.01 0.04 0.10 0.20 0.37 0.57 0.76 0.87 0.96 1.01 0.97 0.93 0.92 0.92 0.89 0.82 0.72 0.63 0.56 0.50 0.46 0.43 0.39 0.37 0.35 0.34 0.35 0.36 0.38 0.38 0.38 0.38 0.37 0.37 0.36 0.35", "r²SCAN, half a hole": "0.00 0.00 0.00 0.00 0.01 0.03 0.07 0.13 0.22 0.35 0.51 0.67 0.78 0.89 0.96 0.97 1.00 1.07 1.12 1.13 1.08 0.97 0.87 0.76 0.68 0.62 0.56 0.51 0.47 0.44 0.43 0.43 0.45 0.45 0.45 0.44 0.43 0.42 0.41 0.40 0.39", "LAK, whole hole": "0.00 0.00 0.00 0.00 0.00 0.01 0.05 0.12 0.24 0.41 0.60 0.76 0.86 0.96 0.99 0.94 0.89 0.88 0.87 0.85 0.78 0.68 0.61 0.54 0.48 0.44 0.41 0.38 0.36 0.34 0.34 0.34 0.36 0.37 0.37 0.37 0.36 0.36 0.36 0.35 0.34"}, "peaks_in_eV_(and_Mb)": {"r²SCAN, whole hole": "534.9 (1.01)", "r²SCAN, half a hole": "537.4 (1.13)", "LAK, whole hole": "534.8 (1.00)"}, "edge_eV": {"r²SCAN, whole hole": 532.15, "r²SCAN, half a hole": 532.12, "LAK, whole hole": 532.04}, "mean_energy_eV": {"r²SCAN, whole hole": 538.58, "r²SCAN, half a hole": 538.87, "LAK, whole hole": 538.52}}, "run_times": ["r²SCAN ground state, with core levels and field gradients, in VASP (154 atoms): 494 s on 16 vCPUs (AMD EPYC).", "r²SCAN single point with a core hole, and its absorption at that density, in VASP, 8 runs (154 atoms): 1,204 to 4,022 s each on 16 vCPUs (AMD EPYC, Intel Xeon).", "r²SCAN single point with half a core hole, and its absorption at that density, in VASP, 8 runs (154 atoms): 1,110 to 5,438 s each on 16 vCPUs (AMD EPYC, Intel Xeon).", "LAK single point with a core hole, and its absorption at that density, in VASP, 8 runs (154 atoms): 1,238 to 2,890 s each on 16 vCPUs (AMD EPYC, Intel Xeon).", "LAK ground state, with core levels and field gradients, in VASP (154 atoms): 692 s on 16 vCPUs (AMD EPYC)."]}